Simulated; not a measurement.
{"formula": "C36H30Br2MnO2P2", "space_group": "P1", "property": "magnetic ground state among collinear orders", "method": {"name": "r²SCAN+rVV10", "program": "dft", "known_error": "On insulators without a U in our tests, it told rightly whether a magnet has a net moment or is an antiferromagnet in 124 of 135, missed measured ordered moments by 0.4 μB on average, and gave an order to 9 of 22 that really have none. Its competing phases and elements may have used any of our builds. Put on one zero, their energies agreed within 0.13 meV per atom in nine of ten, but about one magnetic run in fifty ended in another state."}, "notes": ["The moments are spins alone, and a site's is that within a sphere whose radius is about 0.4 of its atom's shortest bond.", "A label such as O2 counts that element's sites, in the structure's order.", "Without a U, the gap in r²SCAN+rVV10 of a compound with moments on an open d shell can be several times too narrow."], "caution": "Some of these results are doubtful; see the notes after them.", "structure": {"cell": {"a": 9.841, "b": 9.89, "c": 10.503, "alpha": 65.22, "beta": 62.78, "gamma": 88.62}, "sites": [["Mn", "1a", 0.0014, 0.0016, 0.0027], ["H", "1a", 0.0116, 0.7493, 0.852], ["H", "1a", 0.016, 0.6155, 0.4692], ["H", "1a", 0.06, 0.1557, 0.5597], ["H", "1a", 0.125, 0.6913, 0.1785], ["H", "1a", 0.1608, 0.23, 0.2709], ["H", "1a", 0.197, 0.4993, 0.0799], ["H", "1a", 0.1579, 0.9046, 0.2771], ["H", "1a", 0.1629, 0.964, 0.4815], ["H", "1a", 0.2469, 0.3483, 0.7133], ["H", "1a", 0.2793, 0.7296, 0.8005], ["H", "1a", 0.2955, 0.2295, 0.0437], ["H", "1a", 0.4001, 0.5314, 0.7249], ["H", "1a", 0.3388, 0.2433, 0.5285], ["H", "1a", 0.3815, 0.8218, 0.1141], ["H", "1a", 0.3781, 0.5198, 0.3583], ["H", "1a", 0.3988, 0.9573, 0.5113], ["H", "1a", 0.4331, 0.2463, 0.1877], ["H", "1a", 0.4478, 0.2639, 0.7661], ["H", "1a", 0.5182, 0.5573, 0.0631], ["H", "1a", 0.5313, 0.5845, 0.8148], ["H", "1a", 0.5635, 0.1283, 0.5296], ["H", "1a", 0.6255, 0.877, 0.346], ["H", "1a", 0.69, 0.82, 0.5557], ["H", "1a", 0.7199, 0.2903, 0.0552], ["H", "1a", 0.7349, 0.3195, 0.6275], ["H", "1a", 0.8203, 0.9977, 0.8017], ["H", "1a", 0.8318, 0.025, 0.5502], ["H", "1a", 0.8317, 0.288, 0.3542], ["H", "1a", 0.8728, 0.5632, 0.1827], ["H", "1a", 0.861, 0.5743, 0.8263], ["C", "1a", 0.0305, 0.3801, 0.5323], ["C", "1a", 0.0447, 0.4499, 0.7684], ["C", "1a", 0.0482, 0.5312, 0.4256], ["C", "1a", 0.0629, 0.6622, 0.8199], ["C", "1a", 0.073, 0.2722, 0.4757], ["C", "1a", 0.1093, 0.5739, 0.2628], ["C", "1a", 0.1323, 0.3151, 0.3132], ["C", "1a", 0.151, 0.4659, 0.2068], ["C", "1a", 0.1964, 0.4376, 0.7412], ["C", "1a", 0.2143, 0.6506, 0.7912], ["C", "1a", 0.2814, 0.5394, 0.7502], ["C", "1a", 0.2585, 0.8944, 0.2952], ["C", "1a", 0.263, 0.9309, 0.4075], ["C", "1a", 0.3847, 0.8479, 0.2033], ["C", "1a", 0.3953, 0.9262, 0.4251], ["C", "1a", 0.4221, 0.2543, 0.9845], ["C", "1a", 0.4555, 0.3139, 0.4517], ["C", "1a", 0.4779, 0.469, 0.3558], ["C", "1a", 0.4989, 0.2628, 0.065], ["C", "1a", 0.5073, 0.2744, 0.8273], ["C", "1a", 0.5152, 0.838, 0.2246], ["C", "1a", 0.5215, 0.8797, 0.3341], ["C", "1a", 0.5824, 0.2488, 0.4521], ["C", "1a", 0.5853, 0.661, 0.952], ["C", "1a", 0.5925, 0.6769, 0.8111], ["C", "1a", 0.6289, 0.5589, 0.2581], ["C", "1a", 0.6608, 0.2888, 0.99], ["C", "1a", 0.6677, 0.7764, 0.9487], ["C", "1a", 0.6692, 0.3038, 0.75], ["C", "1a", 0.6812, 0.8077, 0.6669], ["C", "1a", 0.7325, 0.3384, 0.3555], ["C", "1a", 0.7556, 0.9087, 0.8039], ["C", "1a", 0.7621, 0.9238, 0.6636], ["C", "1a", 0.7465, 0.3104, 0.8313], ["C", "1a", 0.7561, 0.493, 0.2581], ["C", "1a", 0.9781, 0.5635, 0.8063], ["P", "1a", 0.6703, 0.7588, 0.125], ["P", "1a", 0.9516, 0.317, 0.744], ["O", "1a", 0.8284, 0.8316, 0.0817], ["O", "1a", 0.9858, 0.1607, 0.8139], ["Br", "1a", 0.2686, 0.959, 0.8758], ["Br", "1a", 0.9359, 0.0799, 0.2139]], "relaxed_in": "r²SCAN+rVV10", "starting_structure": "a measured one from the Crystallography Open Database"}, "values": {"magnetic_order": "ferromagnetic", "kind_of_order_is_decided_in_this_method": false, "net_moment_μB_per_formula_unit": 5.0, "magnetisation_T": 0.072, "site_moments_μB": {"Mn": 3.99, "O2": 0.03, "Br1": 0.03, "Br2": 0.04}}, "ground_state": {"method": "r²SCAN+rVV10", "program": "dft", "energy_above_hull_meV_per_atom": 155}, "notes_on_the_results": {"notes": ["Its volume ends 5% smaller than in the measured structure from which it began. The calculation leaves out thermal and zero-point expansion.", "The magnetic order is undecided, since the lowest states are too close to rank with confidence. One of them has opposed spins and no net moment, and the values are for another. The spins lie 9.8 Å or more apart and hardly couple, so they would be paramagnetic at all but the lowest temperatures.", "This is the lowest state found from eight collinear starts. With the full k-points, and relaxed only where that promised a gain, the best other state, in which the share of Mn–Mn pairs that are opposed is none at 9.84 Å, none at 9.89 Å and all at 10.50 Å, lies within 0.1 meV per Mn of it.", "Holding a net 1 μB per Mn in place of 5 costs 2.4 eV with no atom moved, so that wasn't relaxed. Holding a net 3 μB per Mn in place of 5 costs 2.0 eV with no atom moved, so that wasn't relaxed."]}}